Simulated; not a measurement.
{"material": "MoSeTe on ZnPS₃", "family": "stacked monolayers of unlike semiconductors", "design": {"first": "ZnPS3", "second": "MoSeTe"}, "what": "The band offsets of one monolayer on another. The barrier for an electron is the second sheet's conduction edge less the first's, and for a hole the first's valence edge less the second's. Where a sheet's two faces are of different elements, the one named last faces the other sheet. A polar sheet's free structure may be given either way up. No sheet's stability was tested. Structures are Cartesian, in Å.", "method": "Each free sheet is relaxed in r²SCAN+rVV10 within its structure type, after a rough relaxation in PBEsol. Its band edges against the vacuum are HSE06's, with r²SCAN's shift by spin–orbit coupling. A slightly strained common cell, relaxed in r²SCAN+rVV10, adds the dipole that joining makes. It stands for a twisted or incommensurate stack, on which the spacing and binding depend. The sheets' mixing of states and screening of each other are left out, as are excitons, and an alloy is one ordered cell. All is in VASP, without spin polarisation.", "check_against_measurements": {"summary": "No barrier for electrons was scored against a measurement in this family. Five between dichalcogenides of Mo, W or Pt were missed by 0.07 eV on average (Baranowski 2017, Li 2021, Catanzaro 2023, Zhao 2024, Zhang 2025). The one that was found for another sheet, from MoS₂ into BN, is converted from two measurements for holes that disagree (Xing 2020, Huberich 2026), and the calculation is 1.3 eV under their mean. The barrier for holes failed its check, mostly through doubtful measurements that it missed by up to 2.8 eV, as from WSe₂ into SnS₂ (Zribi 2019). It was 0.4 to 0.5 eV too small into BN from three dichalcogenides (Ulstrup 2019, Sushko 2020, Magorrian 2022), and 0.4 too large from MoSe₂ into PbI₂ (Xiao 2020). From WS₂ into GaS it is 0.97 eV, against 0.58 for stoichiometric GaS and 0.92 for a sulphur-poor film (Lu 2021). The least change below is a guess from those misses. No binding energy was checked.", "properties": {"barrier for electrons": {"bar": "unchecked", "least_change_taken_as_resolved": "0.6 eV"}}, "failed": {"barrier for holes": "an error in a change of 1.12 eV, against a bar of 0.35 and 1.07 for predicting no change, mostly through three doubtful measurements among nine"}}, "caution": "Some of these results are doubtful; see the notes after them.", "first": {"name": "ZnPS3", "formula": "ZnPS3", "structure_type": "a honeycomb of cations around pairs of P, like FePS₃", "edges_against_the_facing_vacuum_eV": {"r2SCAN": {"valence": -6.322, "conduction": -3.535}, "HSE06": {"valence": -6.744, "conduction": -3.314}, "HSE06_with_spin_orbit_shift": {"valence": -6.748, "conduction": -3.318}}, "edges_in_this_cell's_zone": ["K", "Γ"], "gap_eV": 3.43, "least_direct_gap_eV": 3.683, "vacuum_rise_from_far_to_facing_side_eV": 0.0, "before_relaxing": {"symbols": ["Zn", "P", "S", "Zn", "P", "S", "S", "S", "S", "S"], "cell": [[6.01046, -0.0, 0.0], [-3.00523, 5.205211, 0.0], [0.0, 0.0, 17.233791]], "positions": [[-0.002636, 3.471663, 8.616895], [-0.002636, 0.001522, 7.511393], [1.977072, 0.001522, 7.0], [3.002595, 1.736592, 8.616895], [3.002595, 5.206733, 9.722397], [3.992448, 3.492256, 10.233791], [0.987218, 1.715998, 10.233791], [1.022887, 5.206733, 10.233791], [2.012741, 3.492256, 7.0], [-0.992489, 1.715998, 7.0]]}, "relaxed": {"symbols": ["Zn", "P", "S", "Zn", "P", "S", "S", "S", "S", "S"], "cell": [[5.941912, 0.0, 0.0], [-2.970956, 5.145847, 0.0], [0.0, 0.0, 17.199653]], "positions": [[-0.002606, 3.432069, 8.599826], [5.939306, 0.001505, 7.505527], [1.957733, 0.001505, 6.999999], [2.96835, 1.716787, 8.599826], [5.939306, 0.001505, 9.694125], [3.948519, 3.449649, 10.199653], [0.977563, 1.699208, 10.199653], [3.978968, 0.001505, 10.199653], [1.988181, 3.449649, 6.999999], [4.959137, 1.699208, 6.999999]]}}, "second": {"name": "MoSeTe", "formula": "MoTeSe", "structure_type": "trigonal prisms, like MoS₂", "edges_against_the_facing_vacuum_eV": {"r2SCAN": {"valence": -4.926, "conduction": -3.547}, "HSE06": {"valence": -5.104, "conduction": -3.388}, "HSE06_with_spin_orbit_shift": {"valence": -4.988, "conduction": -3.395}}, "edges_in_this_cell's_zone": ["K", "K"], "gap_eV": 1.592, "least_direct_gap_eV": 1.592, "vacuum_rise_from_far_to_facing_side_eV": -0.82, "before_relaxing": {"symbols": ["Se", "Mo", "Te"], "cell": [[3.3536, 0.0, 0.0], [-1.6768, 2.904303, 0.0], [0.0, 0.0, 17.613473]], "positions": [[-0.0, 1.936202, 7.0], [0.0, 0.0, 8.674731], [-0.0, 1.936202, 10.613473]]}, "relaxed": {"symbols": ["Se", "Mo", "Te"], "cell": [[3.423682, 0.0, 0.0], [-1.711841, 2.964995, 0.0], [0.0, 0.0, 17.458476]], "positions": [[-0.0, 1.976664, 7.0], [-0.0, 0.0, 8.606471], [-0.0, 1.976664, 10.458476]]}}, "alignment": "type I, with both carriers lowest in MoSeTe", "barriers_from_first_into_second_eV": {"electron": -0.029, "hole": -1.809}, "stack": {"principal_strains": [[0.0196, 0.0196], [-0.0185, -0.0185]], "spacing_A": 3.738, "rigid_binding_meV_per_A2": 15.29, "rise_of_second_sheet_by_the_dipole_eV": 0.048, "before_relaxing": {"symbols": ["Zn", "P", "S", "Zn", "P", "S", "S", "S", "S", "S", "Zn", "P", "S", "Zn", "P", "S", "S", "S", "S", "S", "Zn", "P", "S", "Zn", "P", "S", "S", "S", "S", "S", "Zn", "P", "S", "Zn", "P", "S", "S", "S", "S", "S", "Se", "Mo", "Te", "Se", "Mo", "Te", "Se", "Mo", "Te", "Se", "Mo", "Te", "Se", "Mo", "Te", "Se", "Mo", "Te", "Se", "Mo", "Te", "Se", "Mo", "Te", "Se", "Mo", "Te", "Se", "Mo", "Te", "Se", "Mo", "Te", "Se", "Mo", "Te", "Se", "Mo", "Te"], "cell": [[12.11623, 0.0, 0.0], [-6.058115, 10.492962, 0.0], [0.0, 0.0, 24.15013]], "positions": [[-0.002657, 3.499188, 8.599827], [6.055458, 0.001534, 7.505528], [1.996019, 0.001534, 7.0], [3.0264, 1.750361, 8.599827], [6.055458, 0.001534, 9.694126], [4.025738, 3.517112, 10.199654], [0.996681, 1.732438, 10.199654], [4.056783, 0.001534, 10.199654], [2.027063, 3.517112, 7.0], [5.05612, 1.732438, 7.0], [-3.031715, 8.745669, 8.599827], [3.0264, 5.248015, 7.505528], [-1.033038, 5.248015, 7.0], [-0.002657, 6.996842, 8.599827], [3.0264, 5.248015, 9.694126], [0.99668, 8.763593, 10.199654], [-2.032377, 6.978919, 10.199654], [1.027725, 5.248015, 10.199654], [-1.001995, 8.763593, 7.0], [2.027062, 6.978919, 7.0], [6.055458, 3.499188, 8.599827], [12.113573, 0.001534, 7.505528], [8.054134, 0.001534, 7.0], [9.084515, 1.750361, 8.599827], [12.113573, 0.001534, 9.694126], [10.083853, 3.517112, 10.199654], [7.054796, 1.732438, 10.199654], [10.114898, 0.001534, 10.199654], [8.085178, 3.517112, 7.0], [11.114235, 1.732438, 7.0], [3.0264, 8.745669, 8.599827], [9.084515, 5.248015, 7.505528], [5.025077, 5.248015, 7.0], [6.055458, 6.996842, 8.599827], [9.084515, 5.248015, 9.694126], [7.054795, 8.763593, 10.199654], [4.025738, 6.978919, 10.199654], [7.08584, 5.248015, 10.199654], [5.05612, 8.763593, 7.0], [8.085177, 6.978919, 7.0], [6.834123, 5.551006, 17.15013], [7.300132, 7.434358, 15.543659], [6.834123, 5.551006, 13.691654], [7.766141, 2.322402, 17.15013], [8.23215, 4.205755, 15.543659], [7.766141, 2.322402, 13.691654], [2.640044, 9.58676, 17.15013], [9.164168, 0.977151, 15.543659], [2.640044, 9.58676, 13.691654], [3.572061, 6.358157, 17.15013], [4.03807, 8.241509, 15.543659], [3.572061, 6.358157, 13.691654], [4.504079, 3.129553, 17.15013], [4.970088, 5.012906, 15.543659], [4.504079, 3.129553, 13.691654], [-0.622018, 10.393911, 17.15013], [5.902106, 1.784302, 15.543659], [-0.622018, 10.393911, 13.691654], [0.31, 7.165307, 17.15013], [0.776008, 9.04866, 15.543659], [0.31, 7.165307, 13.691654], [1.242017, 3.936704, 17.15013], [1.708026, 5.820057, 15.543659], [1.242017, 3.936704, 13.691654], [2.174035, 0.7081, 17.15013], [2.640044, 2.591453, 15.543659], [2.174035, 0.7081, 13.691654], [-2.952062, 7.972458, 17.15013], [-2.486053, 9.855811, 15.543659], [-2.952062, 7.972458, 13.691654], [-2.020045, 4.743855, 17.15013], [-1.554036, 6.627207, 15.543659], [-2.020045, 4.743855, 13.691654], [11.028203, 1.515251, 17.15013], [-0.622018, 3.398604, 15.543659], [11.028203, 1.515251, 13.691654], [5.902105, 8.779609, 17.15013], [0.31, 0.17, 15.543659], [5.902105, 8.779609, 13.691654]]}, "relaxed": {"symbols": ["Zn", "P", "S", "Zn", "P", "S", "S", "S", "S", "S", "Zn", "P", "S", "Zn", "P", "S", "S", "S", "S", "S", "Zn", "P", "S", "Zn", "P", "S", "S", "S", "S", "S", "Zn", "P", "S", "Zn", "P", "S", "S", "S", "S", "S", "Se", "Mo", "Te", "Se", "Mo", "Te", "Se", "Mo", "Te", "Se", "Mo", "Te", "Se", "Mo", "Te", "Se", "Mo", "Te", "Se", "Mo", "Te", "Se", "Mo", "Te", "Se", "Mo", "Te", "Se", "Mo", "Te", "Se", "Mo", "Te", "Se", "Mo", "Te", "Se", "Mo", "Te"], "cell": [[12.11623, 0.0, 0.0], [-6.058115, 10.492962, 0.0], [0.0, 0.0, 24.419246]], "positions": [[-0.003433, 3.498355, 8.58251], [6.05437, 0.000813, 7.494229], [1.970955, 0.002402, 7.000262], [3.026223, 1.748882, 8.582389], [6.053523, 0.000141, 9.681746], [4.011089, 3.540198, 10.170354], [0.983289, 1.713666, 10.17554], [4.07711, 0.001187, 10.174437], [2.039373, 3.539105, 7.002164], [5.068624, 1.710996, 7.001382], [-3.032669, 8.747124, 8.58367], [3.026054, 5.249533, 7.492611], [-1.057071, 5.247764, 7.000717], [-0.002339, 6.996448, 8.583408], [3.02611, 5.25042, 9.679513], [0.98285, 8.784941, 10.179009], [-2.040948, 6.954417, 10.177052], [1.052555, 5.25302, 10.175297], [-0.989593, 8.784135, 7.001244], [2.038945, 6.958507, 7.0], [6.055947, 3.499058, 8.5809], [12.113785, 0.001729, 7.49364], [8.028928, 0.001741, 7.002244], [9.085373, 1.751196, 8.582653], [12.114338, 0.001601, 9.681736], [10.071811, 3.532582, 10.172366], [7.038818, 1.710107, 10.17426], [10.139507, -0.00031, 10.177209], [8.09788, 3.538422, 7.000139], [11.126677, 1.710726, 7.001465], [3.026633, 8.745425, 8.583121], [9.08533, 5.247307, 7.493039], [4.999891, 5.247596, 7.000117], [6.054488, 6.997061, 8.581436], [9.087252, 5.246047, 9.679995], [7.048716, 8.78433, 10.171183], [4.017798, 6.962589, 10.166258], [7.111351, 5.244445, 10.166403], [5.068991, 8.785682, 7.001029], [8.098414, 6.957212, 7.002287], [6.833485, 5.552926, 17.419246], [7.299421, 7.436693, 15.791227], [6.831378, 5.553354, 13.918381], [7.766989, 2.321181, 17.41835], [8.232537, 4.207088, 15.792744], [7.769495, 2.325826, 13.912845], [2.639865, 9.586516, 17.416883], [9.165285, 0.976838, 15.789024], [2.639392, 9.585995, 13.906869], [3.570573, 6.358367, 17.417787], [4.036149, 8.241444, 15.789864], [3.568419, 6.353205, 13.915692], [4.503665, 3.128361, 17.418694], [4.969192, 5.011829, 15.793853], [4.507735, 3.126916, 13.915829], [-0.621703, 10.393343, 17.416741], [5.904584, 1.783788, 15.791356], [-0.617687, 10.393856, 13.909869], [0.309563, 7.165404, 17.416622], [0.777012, 9.047549, 15.788378], [0.308972, 7.164463, 13.905719], [1.241105, 3.935958, 17.417175], [1.705385, 5.818488, 15.790081], [1.243327, 3.933638, 13.909166], [2.173595, 0.707422, 17.415842], [2.640211, 2.589985, 15.790212], [2.176027, 0.706817, 13.907601], [-2.951757, 7.973845, 17.417282], [-2.485482, 9.856033, 15.788339], [-2.954186, 7.975166, 13.90807], [-2.018089, 4.744591, 17.417349], [-1.554494, 6.629556, 15.789025], [-2.021233, 4.749015, 13.911491], [11.028785, 1.515384, 17.416757], [-0.62204, 3.398574, 15.788231], [11.028099, 1.516332, 13.907337], [5.901355, 8.780503, 17.417347], [0.309701, 0.170538, 15.788161], [5.89787, 8.779294, 13.911326]]}}, "notes_on_the_results": {"warnings": ["One barrier is too near zero for this method to settle the type of alignment."]}, "run_times": ["r²SCAN+rVV10 relaxation of a free sheet in VASP, on 6×6 k-points (10 atoms): 965 s on 16 vCPUs (AMD EPYC).", "r²SCAN and HSE06 bands of a free sheet in VASP, on 6×6 k-points (10 atoms): 198 s on 60 vCPUs (AMD EPYC).", "r²SCAN bands of a free sheet with spin–orbit coupling in VASP, on 6×6 k-points (10 atoms): 126 s on 60 vCPUs (Intel Xeon).", "r²SCAN+rVV10 relaxation of a free sheet in VASP, on 9×9 k-points (3 atoms): 276 s on 16 vCPUs (Intel Xeon).", "r²SCAN and HSE06 bands of a free sheet in VASP, on 18×18 k-points (3 atoms): 312 s on 16 vCPUs (Intel Xeon).", "r²SCAN bands of a free sheet with spin–orbit coupling in VASP, on 36×36 k-points (3 atoms): 416 s on 16 vCPUs (Intel Xeon).", "r²SCAN+rVV10 search for the stack's spacing in VASP, on 2×2 k-points (79 atoms): 1,336 s on 60 vCPUs (Intel Xeon).", "r²SCAN+rVV10 relaxation of the stack in VASP, on 2×2 k-points (79 atoms): 1,762 s on 60 vCPUs (Intel Xeon).", "r²SCAN+rVV10 energy and dipole of the stack in VASP, on 2×2 k-points (79 atoms): 886 s on 60 vCPUs (Intel Xeon).", "r²SCAN+rVV10 energy and dipole of the stack's lower sheet in VASP, on 2×2 k-points (40 atoms): 220 s on 60 vCPUs (AMD EPYC).", "r²SCAN+rVV10 energy and dipole of the stack's upper sheet in VASP, on 2×2 k-points (39 atoms): 3,250 s on 60 vCPUs (AMD EPYC)."]}